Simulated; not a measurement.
{"formula": "CsPbCl3", "space_group": "Pm-3m", "property": "the elastic constants, and the bulk, shear and Young's moduli", "method": {"name": "small strains, starting from the crystal as relaxed in AM05", "program": "VASP 6.6.1", "run_in": "AM05", "as_run": ["VASP strained the relaxed crystal, in AM05."], "in_general": "The cell is strained slightly along each independent direction, its atoms are relaxed, and the elastic constants are read from the stresses, in the ground state's own method and magnetic order. The moduli are Hill's means for a dense polycrystal at 0 K. They say how a perfect crystal gives at first, and nothing of when it yields or breaks. Our DFT code, VASP or ABINIT gives the forces and stresses, and our own scripts fit the constants to them. Outside our DFT code they also relax the atoms, and they correct VASP's stress for its cutoff."}, "notes": ["VASP strained the relaxed crystal, in AM05."], "caution": "Some of these results are doubtful; see the notes after them.", "structure": {"cell": {"a": 5.679}, "sites": [["Cs", "1a", 0, 0, 0], ["Pb", "1b", 0.5, 0.5, 0.5], ["Cl", "3c", 0, 0.5, 0.5]], "relaxed_in": "AM05", "starting_structure": "a calculated one from the Materials Project"}, "values": {"bulk_modulus_in_GPa": 22, "shear_modulus_in_GPa": 10, "Young's_modulus_in_GPa": 25}, "notes_on_the_results": {"notes": ["Elastic constants in GPa (atoms relaxed under strains of about 1%): C₁₁ = 50.9, C₁₂ = 7.7, C₄₄ = 5.2.", "A polycrystal, by Hill's mean: bulk modulus 22.1 GPa, shear modulus 9.6 GPa, Young's modulus 25.2 GPa, Poisson's ratio 0.31. The crystal is so anisotropic that the mean is only a rough guide, since Reuss's and Voigt's bounds put the shear modulus between 7.5 and 11.8 GPa."]}, "run_times": {"this_calculation": ["The learned potential PET-OMat, finite-difference Hessian to precondition DFT's relaxation, 2 runs (5 atoms): 1 s each on 4 vCPUs (AMD EPYC).", "VASP, AM05 relaxation in a fixed cell for the elastic constants, 2 runs (5 atoms, 5×5×5 k-mesh, 1 step): 23 to 26 s each on 16 vCPUs.", "Together these used 13 vCPU-minutes."]}}